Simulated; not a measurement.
{"formula": "Na2TlCu2Cl6", "space_group": "P-1", "property": "magnetic ground state among collinear orders", "method": {"name": "r²SCAN+rVV10", "program": "dft", "known_error": "On oxides and halides that come out as metals without a U in our tests, it told rightly whether a magnet has a net moment or is an antiferromagnet in 25 of 44, and gave moments to 32 of 38 that have no magnetic order. Its competing phases and elements may have used any of our builds. Put on one zero, their energies agreed within 0.13 meV per atom in nine of ten, but about one magnetic run in fifty ended in another state."}, "notes": ["The moments are spins alone, and a site's is that within a sphere whose radius is about 0.4 of its atom's shortest bond.", "A label such as Cl1 counts that element's sites, in the structure's order.", "The values with spin–orbit coupling rest on a further run, with no atom moved and the spins started along c. All the others leave it out.", "r²SCAN binds monovalent Cu in halides too weakly against divalent Cu and the metal, by 0.3 to 0.5 eV for each Cu atom in our tests against measurement. So it makes the real CuCl, CuBr and CuI unstable, and halides with less Cu too stable.", "Without a U, r²SCAN+rVV10 can turn an insulating oxide or halide with moments into a metal.", "r²SCAN+rVV10 can give a metal moments that are too large, or that the real one lacks, and can choose the wrong order."], "caution": "Some of these results are doubtful; see the notes after them.", "structure": {"cell": {"a": 6.857, "b": 7.408, "c": 7.488, "alpha": 113.94, "beta": 100.57, "gamma": 119.09}, "sites": [["Na", "2i", 0.3277, 0.6433, 0.9646], ["Tl", "1a", 0, 0, 0], ["Cu", "2i", 0.3979, 0.7731, 0.5], ["Cl", "2i", 0.1723, 0.8175, 0.2591], ["Cl", "2i", 0.2409, 0.8254, 0.7331], ["Cl", "2i", 0.4873, 0.5558, 0.2749]], "relaxed_in": "r²SCAN+rVV10", "starting_structure": "a calculated one from the Alexandria database"}, "values": {"magnetic_order": "ferromagnetic", "kind_of_order_is_decided_in_this_method": true, "net_moment_μB_per_formula_unit": 1.0, "magnetisation_T": 0.044, "site_moments_μB": {"Cu": 0.34, "Cl1": 0.06, "Cl2": 0.03}, "spin_polarisation_at_fermi_level_percent": -100, "whole_band_gap_of_the_insulating_spin_eV": 3.95, "with_spin_orbit": {"sizes_of_spin_moments_μB": {"Cu": 0.33}, "net_spin_moment_μB_per_formula_unit": 0.99}, "without_it_on_the_same_k_points": {"sizes_of_spin_moments_μB": {"Cu": 0.34}, "net_spin_moment_μB_per_formula_unit": 1.0}, "list_of_orders": [{"order": "parallel spins", "energy_meV_per_magnetic_atom": 0}, {"order": "spins opposed in none of the Cu–Cu pairs at 2.95 Å, none at 4.88 Å, none at 4.97 Å and all at 6.36 Å", "energy_meV_per_magnetic_atom": 5.6}, {"order": "spins opposed in none of the Cu–Cu pairs at 2.95 Å, all at 4.88 Å, none at 4.97 Å and all at 6.36 Å", "energy_meV_per_magnetic_atom": 6.0}, {"order": "spins opposed in none of the Cu–Cu pairs at 2.95 Å, none at 4.88 Å, all at 4.97 Å and all at 6.36 Å", "energy_meV_per_magnetic_atom": 7.3}, {"order": "spins opposed in all of the Cu–Cu pairs at 2.95 Å, none at 4.88 Å, none at 4.97 Å and none at 6.36 Å", "energy_meV_per_magnetic_atom": 8.2}]}, "ground_state": {"method": "r²SCAN+rVV10", "program": "dft", "energy_above_hull_meV_per_atom": 73}, "notes_on_the_results": {"notes": ["By their coarse meshes of k-points, the list's energies can be several meV off.", "The polarisation is averaged over about 0.1 eV, and is negative since it favours the minority spin.", "The crystal's relaxation moved far from the starting structure.", "This is the lowest state found from 23 collinear starts. The list's distances and energies, per Cu, are from rougher runs with fewer k-points, on the structure relaxed from parallel spins. With the two compared states relaxed and with the full k-points, the best other state lies 5.2 meV per Cu higher. The list leaves out further states, from +8.5 up.", "The ground state's Fermi level lies about 0.3 eV below a gap of about 3.2 eV, with 1 hole between them for every 11 atoms. It is a half-metal, with its gap in the majority spin."]}}